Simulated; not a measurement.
{"formula": "HgGa2Se4", "space_group": "I-4", "property": "relaxed structure and ground state", "method": {"name": "PBE+D3", "program": "dft", "in_general": "The crystal is relaxed with density functional theory in a plane-wave PAW code, using PBE+D3, with spin. That is PBE, a GGA functional, with the D3(BJ) correction for dispersion forces. DFT starts from a learned potential's guess (PET-MAD or PET-OMat) where that lies near the starting structure, and from the starting structure too where the guess goes far. A few collinear magnetic orders are tried wherever a moment survives, and the relaxation keeps the starting symmetry unless such an order lowers it. All this is at 0 K, for perfectly ordered crystals, without zero-point energy, spin–orbit coupling or a Hubbard U."}, "values": {"volume_Å3_per_atom": 25.53, "density_g_per_cm3": 6.1, "formation_energy_eV_per_atom": -0.487, "band_gap_eV": 0.97, "least_direct_gap_eV": 0.97, "magnetic_order": "none"}, "structure": {"cell": {"a": 5.739, "c": 10.85}, "sites": [["Hg", "2a", 0, 0, 0], ["Ga", "2b", 0, 0, 0.5], ["Ga", "2c", 0, 0.5, 0.25], ["Se", "8g", 0.2185, 0.245, 0.6417]], "relaxed_in": "PBE+D3", "starting_structure": "a calculated one from the Materials Project", "before_relaxation": {"space_group": "I-4", "cell": {"a": 5.803, "c": 10.873}, "sites": [["Hg", "2a", 0, 0, 0], ["Ga", "2b", 0, 0, 0.5], ["Ga", "2c", 0, 0.5, 0.25], ["Se", "8g", 0.225, 0.237, 0.6388]]}}, "notes_on_the_results": {"notes": ["Relaxed HgGa₂Se₄: space group I-4, 7 atoms in the primitive cell, 25.53 Å³ per atom, 6.10 g/cm³", "Neighbours: Hg has 4 Se at 2.67 Å [HgSe₄ tetrahedron]. Ga1 has 4 Se at 2.43 Å [GaSe₄ tetrahedron, angles 102 to 114°]. Ga2 has 4 Se at 2.44 Å [GaSe₄ tetrahedron, angles 103 to 122°]. Se has 2 Ga at 2.43 and 2.44 Å and 1 Hg at 2.67 Å. The shortest Hg–Ga distance is 3.95 Å and Ga–Ga 3.95 Å.", "Formation energy: −0.487 eV per atom, from bcc Hg (space group Im-3m; PBE+D3 puts this form 10 meV per atom lower than α-Hg), α-Ga (space group Cmce) and trigonal Se (space group P3_121).", "Magnetism: no moments survive from a start with parallel spins.", "Band gap (PBE+D3): 0.97 eV, direct, at Γ."]}, "run_times": {"this_calculation": ["PBE+D3 single point, 3 runs (7 atoms): from 10 s (4×4×4 k-mesh, spin-polarised) to 14 s (256 k-points) on 4 vCPUs (Intel Xeon), summing to 34 s.", "PBE+D3 relaxation, 2 runs (7 atoms): 9 s (5×5×5 k-mesh, 2 steps) and 11 s (4×4×4 k-mesh, 5 steps) on 4 vCPUs (Intel Xeon).", "PBE+D3 single point with band energies, 2 runs (7 atoms, 128 k-points): 7 s (bands at 3 k-points) and 15 s (bands at 97 k-points) on 4 vCPUs (Intel Xeon).", "s-dftd3, D3 dispersion energies at several volumes (7 atoms): 1 s on 4 vCPUs (AMD EPYC).", "Together these used 5.1 vCPU-minutes."]}}